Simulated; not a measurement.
{"formula": "NaCuZrS3", "space_group": "Cmcm", "property": "point defect", "of": {"defect": "Cu on Zr's site"}, "method": {"name": "r²SCAN supercell at one k-point, searched from several starting structures in PBEsol, corrected for its size, and set against HSE06's band edges", "program": "VASP 6.6.1, with our DFT code for the band edges and the permittivity, our DFT code for the search for higher spins, and pydefect 0.10.1 for the correction"}, "notes": ["Charges from +3 to −3 were calculated, in a supercell of 60 atoms whose images lie 9.8 Å apart. There, at one mean-value k-point, away from Γ, VASP relaxed 25 defect structures with PBEsol, and then, with r²SCAN, the best at each charge that the defect held. A relaxation stops, often at its first step in the second functional, once it is predicted to gain under 4 meV more in the first or 8 meV in the second, and that gain is counted. One that runs out of steps may have up to 50 meV left. The size correction (after Kumagai and Oba) uses a static permittivity of 10 to 69 by axis.", "Where Cu has a partly filled d or f shell, its levels are less sure, since r²SCAN misplaces such a shell.", "The remaining notes are on the crystal's structure and ground state.", "r²SCAN puts Cu's and Ag's filled d levels too high, so such a compound's gap is typically 0.6 to 1.1 eV too narrow, and can close."], "caution": "Some of these results are doubtful; see the notes after them.", "values": {"host_band_gap_eV": 1.4, "stable_charges": null, "transition_levels": [{"charges": "0/-1", "above_valence_band_eV": null, "below_conduction_band_eV": null}, {"charges": "-1/-2", "above_valence_band_eV": null, "below_conduction_band_eV": null}, {"charges": "-2/-3", "above_valence_band_eV": 0.81, "below_conduction_band_eV": 0.59}], "formation_energy_with_fermi_level_at_valence_band_top_eV": {"0": null, "-1": null, "-2": 2.67, "-3": 3.48}, "formation_energy_with_fermi_level_in_mid_gap_eV": 1.26, "growth_for_these_energies": {"favours_the_defect": "most", "chemical_potentials_from_elements_at_0_K_eV": {"Cu": -0.24, "Zr": -5.17}, "in_equilibrium_with": ["solid CuS from the Materials Project", "solid Na₂ZrS₃ from the Materials Project"]}, "opposite_growth": {"chemical_potentials_from_elements_at_0_K_eV": {"Cu": 0.0, "Zr": -3.28}, "in_equilibrium_with": ["elemental Cu", "solid Na₂Cu₂Zr₃S₈ (structure by analogy)", "solid Na₂ZrS₃ from the Materials Project"], "adds_to_formation_energy_eV": 1.65}, "unpaired_electrons": {"-1": null, "-2": 1, "-3": 0}}, "structure": {"cell": {"a": 3.704, "b": 12.969, "c": 9.782}, "sites": [["Na", "4c", 0, 0.2501, 0.25], ["Cu", "4c", 0, 0.5302, 0.25], ["Zr", "4a", 0, 0, 0], ["S", "4c", 0, 0.9229, 0.25], ["S", "8f", 0, 0.3693, 0.5604]], "relaxed_in": "r²SCAN", "starting_structure": "a calculated one from the Materials Project"}, "ground_state": {"method": "r²SCAN", "program": "our DFT code", "energy_above_hull_meV_per_atom": 0, "magnetic_order": "none"}, "notes_on_the_results": {"notes": ["Aligned by the mean electrostatic potential, HSE06's valence-band top lies 0.52 eV below r²SCAN's, and its conduction-band bottom 0.09 eV above r²SCAN's, whose gap is 0.79 eV with the supercell's settings. Unless it is said below, a deep level stays put while those edges move, so its depth changes by that edge's shift.", "The level (0/−1) isn't given: a further hole may well be held like the one before it, but this method can't show how deeply. It isn't known whether the defect can turn positive. It isn't clear whether one of its orbitals shifts with a band edge from r²SCAN to HSE06, which leaves its level (−1/−2) unsettled.", "At a charge of −3, it has 3 S at 2.24 to 2.32 Å and 2 Cu at 2.49 to 3.06 Å, where Zr had 6 S at 2.58 to 2.64 Å and 4 Cu at 3.09 Å (of which 2 Cu are now 3.42 to 3.97 Å away and 3 S are now 3.34 to 3.48 Å away), and lies 1.0 Å off the site. At a charge of −2, with one unpaired electron and 42% of the atoms' spin on one Cu, it has 6 S at 2.48 to 2.76 Å and 4 Cu at 3.12 Å, where Zr had 6 S at 2.58 to 2.64 Å and 4 Cu at 3.09 Å. At a charge of −1, with two unpaired electrons, it has 6 S at 2.47 to 2.74 Å and 4 Cu at 3.10 Å, where Zr had 6 S at 2.58 to 2.64 Å and 4 Cu at 3.09 Å.", "Where a closed shell's last filled and first empty orbitals lay close in energy and were at least partly localised, our DFT code relaxed it in r²SCAN both without spin and as a triplet. For the charge of −1, where they lay 0.22 eV apart, the triplet was then relaxed in VASP too, and there it lies 0.04 eV lower than the closed shell, and so takes its place. So the spin at −1 is unsure in r²SCAN. No state with opposed spins and no net moment was sought.", "The following capture's numbers are only for information, and aren't settled, since its level may in truth be shallow. At a charge of −3 the defect can capture a hole from the valence-band top, which frees 0.81 eV. The atoms then move, by 9.2 amu^½ Å in mass-weighted distance, and give 0.36 eV to phonons, so the emission peaks at 0.45 eV. Of that relaxation, 0.15 eV is the correction for the cell's size, mostly for the ions' polarisation beyond it. The motion and its forces are only those within the cell. By the forces that set off that motion, the phonons' mean energy is 15 meV, and so the Huang–Rhys factor is 25. That makes the band 0.17 eV wide at half its height in the cold, and 0.33 eV at 300 K. The two states' parabolas cross 0.14 eV up, which is the classical barrier to capture without light. Any error in HSE06's gap passes into these energies.", "This method gives each carrier all of its band edge's move from r²SCAN to HSE06, or none of it, though a carrier may really take a part. Carriers that several atoms near the defect share are given none, which may leave the calculated state too low at a charge of +2, +1, −1 and −2. Carriers in a wide orbital are given all of it, which raises the calculated state by 1.0 eV at a charge of +2 and 1.0 eV at +1, and may be too much. So the energy at a charge of +2, +1 or −1 turns on that, and isn't settled. That leaves the list of stable charges and the levels (0/−1) and (−1/−2) unsettled.", "These further numbers aren't settled. By r²SCAN's own states, at +3, +2, +1, 0, −1, −2 and −3, (0/−1) lies 0.16 eV inside the valence band. A carrier in a wide orbital is counted from its band edge there, and moves with it from r²SCAN to HSE06. The energy of so spread a hole depends on the cell. At its one k-point, the perfect crystal's highest filled level lies 0.33 eV below the valence-band top.", "These numbers aren't settled, and are only for information. The charges that came out stable are 0, −1, −2 and −3. With the Fermi level at the valence-band top, the formation energy came out at 2.82 eV at a charge of +2, 2.56 eV at +1, 2.11 eV or less at 0 and 2.12 eV at −1. A bound isn't a run's energy, but that of the next charge with a weakly bound carrier added. Counted from the valence-band top, the runs put the level (−1/−2) at 0.55 eV.", "With the Fermi level less than 0.24 eV below the conduction-band bottom its energy is below zero, so it would form until it had pushed the Fermi level back.", "The depth of the level (−2/−3) is nearly all the valence-band top's move to HSE06's and the size correction, so it may in truth be shallow. Each charge's spin was chosen at a k-point that splits degenerate levels, and in PBEsol unless another came close there or a triplet was run as above, so a higher one may be the true one. Only the nearest neighbours are listed, so longer bonds may be left out."], "on_the_method": {"known_error": "This sort of defect wasn't checked systematically, but donors' levels deeper than 0.1 eV were 0.4 eV from measured ones on average, and anion vacancies' 0.6 eV; formation energies were 0.5 eV off for Schottky and Frenkel pairs, nearly all in halides, and a like calculation of neutral oxygen vacancies was 0.8 eV off."}}, "run_times": {"this_property": ["Our DFT code, r²SCAN single point (12 atoms, 48 k-points): 5 s on 4 vCPUs (AMD EPYC).", "Our DFT code, HSE06 single point with band energies (12 atoms, 96 k-points, bands at 1 k-point): 95 s on 16 vCPUs (AMD EPYC).", "Our DFT code, r²SCAN single point with band energies (12 atoms, 96 k-points, bands at 4 k-points): 12 s on 4 vCPUs (AMD EPYC).", "Our DFT code, r²SCAN DFPT Γ-point phonons, permittivity and Born charges with their ground state (12 atoms, 120 k-points, 675-point k-mesh for the density and further k-points of its own for the field's response): 2.2 min on 16 vCPUs (AMD EPYC).", "pydefect, finite-size charge corrections, 34 runs: 2 to 4 s each on 4 vCPUs (AMD EPYC), summing to 1.8 min.", "Our DFT code, r²SCAN relaxation of a supercell's atoms, to compare its spins, 2 runs (60 atoms, 1 k-point): 52 s (2 steps) and 3.1 min (spin-polarised, 4 steps) on 4 vCPUs (Intel Xeon).", "Its runs, timed or not, include those on the perfect crystal, and any on an element, but not those behind its hull of competing phases."]}}